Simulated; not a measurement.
{"formula": "CaNi5Ga7", "space_group": "Imm2", "property": "orbital make-up of the electronic states", "method": {"name": "r²SCAN, with Löwdin's projections of the states", "program": "our DFT code", "known_error": "In our tests on 61 crystals, our DFT code and VASP agreed within 0.05 eV on a centre and 1 point on a share nine times in ten, but another choice of orbitals often changes a share by 10 to 60% of itself, and typically moves a centre by 0.1 eV, or by 0.3 for an early metal's d and 0.7 for a metal's p."}, "notes": ["Our DFT code projects the states on free atoms' orbitals, made orthogonal by Löwdin's method, and our own script averages over energy, so counts and shares are approximate.", "A shell's centre is the mean energy of the middle 80% of its filled states, over all its element's atoms, and its marks are the means around their 10% and 90% points. Its count includes its share of the bonds, so a formally empty shell has one too.", "Energies are from the Fermi level, and states are counted down to −12 eV, or −17 for Ga 4s and Ga 4p. A shell may have gaps between its marks, so its centre is a mean and needn't be a level. Weight in a distant band can pull a mark far out, and the centre too.", "Densities of states are of both spins, and are converged to about 5%, except beside narrow peaks and in dips. Those at the Fermi level are averaged over about 0.1 eV, so beside a steep edge they take in its tail.", "The rest of the states lies in shells that aren't named, such as most elements' outer s, or in no orbital, as between the atoms. Most metals' empty p shells aren't projected on, so their neighbours' counts and shares take in part of that weight.", "The empty d shell of Ca is projected on for the shares, and not for the counts.", "The d shell of Ca is wide enough to take in part of the neighbours' states, so its weight at the Fermi level can be too high."], "values": {"filled_shells": {"Ni 3d": {"electrons_per_atom": 8.9, "centre_eV": -2.0, "lower_mark_eV": -3.5, "upper_mark_eV": -0.8}, "Ga 4s": {"electrons_per_atom": 1.1, "centre_eV": -6.76, "lower_mark_eV": -10.5, "upper_mark_eV": -2.5}, "Ga 4p": {"electrons_per_atom": 2.3, "centre_eV": -3.97, "lower_mark_eV": -8.8, "upper_mark_eV": -0.7}}, "states_at_the_fermi_level_per_eV_per_atom": 0.49, "mean_states_per_eV_per_atom_in_ranges_from_the_fermi_level": {"−1.5 to 0 eV": 0.97, "−0.3 to 0 eV": 0.58, "0 to 0.3 eV": 0.36, "0 to 1.5 eV": 0.31}, "shares_at_the_fermi_level_percent": {"Ni 3d": 52, "Ga 4p": 34, "Ca 3d": 6, "Ga 4s": 5, "the rest": 4}, "states_at_the_fermi_level_per_eV_per_atom_of_its_element": {"Ca 3d": 0.35, "Ni 3d": 0.66, "Ga 4s": 0.046, "Ga 4p": 0.31}}, "structure": {"cell": {"a": 5.036, "b": 8.581, "c": 8.35}, "sites": [["Ca", "2a", 0, 0, 0], ["Ni", "2b", 0, 0.5, 0.2682], ["Ni", "8e", 0.2461, 0.2591, 0.7523], ["Ga", "2a", 0, 0, 0.3536], ["Ga", "2a", 0, 0, 0.6622], ["Ga", "2b", 0, 0.5, 0.7373], ["Ga", "4d", 0, 0.2975, 0.4908], ["Ga", "4d", 0, 0.3428, 0.02]], "relaxed_in": "r²SCAN", "starting_structure": "a calculated one from the Alexandria database"}, "ground_state": {"method": "r²SCAN", "program": "our DFT code", "energy_above_hull_meV_per_atom": 59, "magnetic_order": "none"}, "notes_on_the_results": {"notes": ["Within 1.5 eV of the Fermi level the density of states, per eV and atom and averaged over about 0.1 eV, is highest (2.19) at −1.25 eV. It stays above half of that from −1.53 to −1.02 eV, which reaches beyond those 1.5 eV. Within 1.5 eV of the Fermi level it is lowest (0.23) at +1.35 eV."]}, "run_times": {"this_property": ["Our DFT code, r²SCAN single point with density of states, 2 runs (13 atoms, 8×8×8 k-mesh, 15×15×15 k-mesh for the density of states): 2.0 to 2.1 min each on 16 vCPUs (AMD EPYC).", "Of these, the runs added for the analysis of the shells (methods run: r²SCAN) used 34 vCPU-minutes.", "Of these, the runs added for the analysis of the Fermi level (methods run: r²SCAN) used 33 vCPU-minutes.", "A calculation may also rest on runs that weren't added for it."]}}